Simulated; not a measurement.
{"formula": "Mo3O4(PO4)3", "space_group": "P-1", "property": "band gap", "method": {"name": "HSE06, without phonons or spin–orbit coupling", "program": "dft", "known_error": "In our one test on a magnet of a 4d or 5d metal HSE06's gap was about 2 eV wider than the measured one, and in 44 magnetic insulators of 3d metals it missed by 0.7 eV on average."}, "notes": ["An atomic sphere holds only a third to three quarters of a 4d or 5d ion's spin.", "The remaining notes are on the crystal's structure and ground state.", "The gap in r²SCAN+U may be too narrow, but a U on Mo or W can also open a gap in a crystal that is really a metal.", "r²SCAN+U can choose the wrong magnetic order, or give one to a crystal that really has none.", "A U can give moments to a compound with one d electron that really has none, as it does the metal SrVO₃, and VO₂, whose ions really pair."], "caution": "Some of these results are doubtful; see the notes after them.", "values": {"band_gap_eV": 1.11, "gap_type": "direct", "valence_top_at": "Γ", "conduction_bottom_at": "Γ", "least_direct_gap_eV": 1.11, "sizes_of_the_largest_moments_within_atomic_spheres_μB": {"Mo": 0.42}}, "structure": {"cell": {"a": 6.468, "b": 7.778, "c": 12.512, "alpha": 79.87, "beta": 77.28, "gamma": 81.47}, "sites": [["Mo", "2i", 0.0321, 0.1901, 0.1566], ["Mo", "2i", 0.1963, 0.2066, 0.5312], ["Mo", "2i", 0.4046, 0.7457, 0.1621], ["P", "2i", 0.048, 0.4888, 0.3165], ["P", "2i", 0.3131, 0.8478, 0.425], ["P", "2i", 0.4414, 0.8505, 0.8889], ["O", "2i", 0.0354, 0.6448, 0.7369], ["O", "2i", 0.0628, 0.2854, 0.025], ["O", "2i", 0.1196, 0.7536, 0.4797], ["O", "2i", 0.1307, 0.9704, 0.155], ["O", "2i", 0.1441, 0.3973, 0.6291], ["O", "2i", 0.175, 0.6091, 0.2156], ["O", "2i", 0.1553, 0.036, 0.6327], ["O", "2i", 0.2001, 0.4035, 0.3909], ["O", "2i", 0.2746, 0.8278, 0.824], ["O", "2i", 0.2659, 0.0471, 0.4096], ["O", "2i", 0.3396, 0.2281, 0.1646], ["O", "2i", 0.3749, 0.7575, 0.0089], ["O", "2i", 0.3905, 0.7975, 0.305], ["O", "2i", 0.3904, 0.4105, 0.8419], ["O", "2i", 0.4347, 0.0481, 0.8938], ["O", "2i", 0.4912, 0.7799, 0.4882]], "relaxed_in": "r²SCAN+U (U = 2.7 eV on Mo)", "starting_structure": "a calculated one from the Materials Project"}, "ground_state": {"method": "r²SCAN+U", "program": "dft", "energy_above_hull_meV_per_atom": 15, "band_gap_eV": 0.9, "magnetic_order": "ferromagnetic", "kind_of_order_is_decided_in_this_method": false}, "notes_on_the_results": {"notes": ["Both edges belong to the majority spin.", "HSE06 can hold up moments and open a false gap in a compound of a 4d or 5d metal that is really a metal, as many ruthenates and molybdates are.", "The remaining notes are on the crystal's structure and ground state.", "The magnetic order is undecided, since the lowest states are too close to rank with confidence.", "The gap depends on the order: in r²SCAN+U and on the same k-points, another state, with opposed spins and no net moment, has a gap that is 0.14 eV wider."]}, "run_times": {"this_property": ["HSE06 single point with band energies, 2 runs (44 atoms, 18 k-points, bands at 6 k-points, spin-polarised): 78 to 99 s each on 32 vCPUs (AMD EPYC).", "PBEsol+U single point, 2 runs (44 atoms, 4 k-points, spin-polarised): 12 to 18 s each on 4 vCPUs (AMD EPYC).", "PBEsol+U search for the lowest filling of the orbitals (44 atoms, 4 k-points, spin-polarised, light settings): 1.7 min on 4 vCPUs (AMD EPYC).", "Together these used 1.7 vCPU-hours."]}}